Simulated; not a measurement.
{"formula": "Mn3InSb5", "space_group": "P6/mmm", "property": "Bader charges", "method": {"name": "r²SCAN, with Bader's analysis of the density", "program": "our DFT code", "known_error": "In our tests on over 100 crystals, our DFT code's and VASP's mean charges of an element differed by 0.01 e in the median, and by about 0.3 e at most, in perchlorates, where our DFT code's match a calculation with all the electrons."}, "notes": ["Sites are numbered by element in the order of the structure's list, and are given only where an element's atoms differ by 0.05 e or more.", "A Bader charge is not an oxidation state: in a salt it's usually smaller, and in an alloy it also counts how the atoms share the space.", "Our own script averages the atoms' charges, and gives any maximum of the density on a bond between two like atoms of a non-metal or metalloid to those atoms.", "Electrons between the atoms, as in an electride, count as an atom's unless the density has a maximum there.", "The values leave out spin–orbit coupling.", "The remaining notes are on the crystal's structure and ground state.", "r²SCAN can give a metal moments that are too large, or that the real one lacks, and can choose the wrong order.", "r²SCAN's large moments on Mn made several metals' volumes over 5% too large in our tests."], "caution": "The crystal's structure or ground state is in some doubt; see the notes after the results.", "values": {"mean_charges_e": {"Mn": 0.36, "In": 0.47, "Sb": -0.31}, "charges_of_unlike_sites_e": {"Sb1": -0.41, "Sb2": -0.29}, "mean_basin_volumes_Å3": {"Mn": 12.5, "In": 31.1, "Sb": 30.3}}, "structure": {"cell": {"a": 5.459, "c": 8.533}, "sites": [["Mn", "3f", 0.5, 0, 0], ["In", "1b", 0, 0, 0.5], ["Sb", "1a", 0, 0, 0], ["Sb", "4h", "1/3", "2/3", 0.266]], "relaxed_in": "r²SCAN", "starting_structure": "a calculated one from the Open Quantum Materials Database"}, "ground_state": {"method": "r²SCAN", "program": "our DFT code", "energy_above_hull_meV_per_atom": 208, "magnetic_order": "antiferromagnetic", "kind_of_order_is_decided_in_this_method": false}, "notes_on_the_results": {"notes": ["The remaining notes are on the crystal's structure and ground state.", "The magnetic order is undecided, since the lowest states are too close to rank with confidence."]}, "run_times": {"this_property": ["Our DFT code, r²SCAN single point with Bader charges (18 atoms, 300 k-points, spin-polarised): 41 s on 16 vCPUs (AMD EPYC)."]}}